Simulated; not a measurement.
{"formula": "CaNi2(AsO4)2", "space_group": "R-3", "property": "electronic permittivity and Born charges", "method": {"name": "HSE06 perturbation theory, with the ions held, on the structure from r²SCAN+U (U = 2.4 eV on Ni), in its magnetic order and averaged over that order's domains", "program": "dft", "known_error": "In our tests of HSE06 on 15 magnetic insulators, beside four in which it gave no value or didn't finish, the electronic permittivity was typically 6% from the measured one, and no crystal's mean error was much over 10%, except in two compounds of Eu, whose values were 20 and 51% too high."}, "notes": ["The indices and the reflectance, at normal incidence, hold well below the gap and above the vibrations, and the polarisability is by Clausius and Mossotti's relation. A single permittivity is a mean over directions, and the single index and the reflectance follow from the mean electronic permittivity. The principal indices are listed lowest first, and the birefringence is their spread.", "Tensors have x along a and y in the plane of a and b, and a Born tensor is that of the atom at its site's listed position, with a row for each direction of the field. An element's sites are numbered in the structure's order.", "The remaining notes are on the crystal's structure and ground state.", "In our tests on oxides of divalent Mn or Ni, the gap in r²SCAN with a U was mostly too narrow, by up to 1.8 eV.", "r²SCAN+U can choose the wrong magnetic order, or give one to a crystal that really has none."], "caution": "Some of these results are doubtful; see the notes after them.", "values": {"electronic_permittivity": 3.48, "refractive_index": 1.87, "principal_refractive_indices": [1.837, 1.881, 1.881], "birefringence": 0.044, "reflectance_below_the_gap": 0.091, "electronic_polarisability_Å3_per_formula_unit": 16.2, "electronic_permittivity_tensor": [[3.54, 0, 0], [0, 3.54, 0], [0, 0, 3.37]], "born_charges_e": [{"site": "Ca", "mean": 2.64, "tensor": [[2.61, 0.04, 0], [-0.04, 2.61, 0], [0, 0, 2.69]]}, {"site": "Ni", "mean": 2.14, "tensor": [[2.25, -0.01, 0], [0.01, 2.25, 0], [0, 0, 1.94]]}, {"site": "As", "mean": 3.54, "tensor": [[3.55, -0.02, 0], [0.02, 3.55, 0], [0, 0, 3.51]]}, {"site": "O1", "mean": -1.58, "tensor": [[-1.41, 0, 0], [0, -1.41, 0], [0, 0, -1.92]]}, {"site": "O2", "mean": -1.81, "tensor": [[-1.66, -0.3, 0.34], [-0.3, -2.13, 0.5], [0.3, 0.44, -1.63]]}]}, "structure": {"cell": {"a": 4.922, "c": 21.393}, "sites": [["Ca", "3a", 0, 0, 0], ["Ni", "6c", 0, 0, 0.1713], ["As", "6c", 0, 0, 0.4179], ["O", "6c", 0, 0, 0.3407], ["O", "18f", 0.0133, 0.3277, 0.1099]], "relaxed_in": "r²SCAN+U (U = 2.4 eV on Ni)", "starting_structure": "a calculated one from the Open Quantum Materials Database"}, "ground_state": {"method": "r²SCAN+U", "program": "dft", "energy_above_hull_meV_per_atom": 61, "magnetic_order": "antiferromagnetic"}, "notes_on_the_results": {"notes": ["The structure's stability wasn't tested in HSE06. In r²SCAN+U a vibration at Γ is imaginary, at 96i cm⁻¹."]}, "run_times": {"this_property": ["HSE06 single point (26 atoms, 12 k-points, spin-polarised): 41 s on 16 vCPUs (Intel Xeon).", "HSE06 DFPT permittivity and Born charges with their ground state (26 atoms, 12 k-points, further k-points of its own for the field's response, spin-polarised): 11 min on 32 vCPUs (Intel Xeon).", "Together these used 5.9 vCPU-hours."]}}